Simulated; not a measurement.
{"material": "amorphous SiO₂/largely crystalline HfO₂ with an oxide layer of 50% Ba and 50% La, at 3.6×10¹⁴ cations/cm²", "family": "thinner and thicker dipole layers between amorphous silica and largely crystalline hafnia", "design": {"dopant": "La", "codopant": "Ba", "share": 50, "cations": 4}, "added_cations_1e14_per_cm2": {"Ba": 1.81, "La": 1.81}, "method": "Learned potentials made this structure. NEP89 quenched the two films, and PET-MAD relaxed them, and then, with every mass set to 25 u, melted the middle of the stack at 5000 K, held it at 3200 K for 4.5 ps, cooled it to 1400 K in 9 ps and then to 100 K, and relaxed it. r²SCAN at 500 eV (PAW, Γ point, dipole correction) then relaxed it for up to 12 steps, towards 0.12 eV/Å. Atoms tagged 0 stayed where the potentials put them, and those tagged 2 moved as one body. The undoped stacks' and crystalline oxides' values were calculated beforehand in the DFT code, with the same PAW files. A threshold shift is the vacuum step of a blank, which is the same stack with a layer of HfO₂, less this stack's. The blank's layer has as many cations as this one. What HSE06 adds to the blank is taken from a blank with eight. No cell was tested for whether bonds still join the silica to the hafnia.", "check_against_measurements": "At this dose the method failed its check. With La, Al and Y, mean shifts from the blank were 0.165 V off, where predicting no shift gives 0.166, though the three came out in the measured order. From the stack with no layer, which wasn't the check's zero, they were 0.05 V off. The measured values were interpolated or scaled from other doses, and the other elements and quantities are unchecked at this one. No measured shift was compared for Ba. Measured with La alone, in other stacks: −55 mV for each 10¹⁴/cm² (Suarez-Segovia et al., IEEE Electron Device Letters), and −0.35 V from a cap of unknown dose (Sato et al., VLSI Symposium 2008).", "limits": "There is no silicon channel, gate metal or fixed charge, and the layer was put at the interface by hand. The potentials have no explicit long-range electrostatics. PET-MAD's energies favour large dipoles more than r²SCAN's do, so it probably exaggerates differences between layers. The slab's free faces can set its gap. The melt's height is fixed by an assumed volume for each oxide, which the added thickness mostly repeats.", "note": "This is one small glass. Its step scatters from glass to glass by 0.6 to 1.2 V, depending on the layer, so only the mean of many is a prediction. A state's shares are as the DFT code divides it among the atoms, and another division would give other shares.", "zero_of_the_shifts": "The blank only adds HfO₂ to HfO₂, which should shift nothing, yet its vacuum step lies 0.21 ± 0.05 V from that of the stack with no layer, for an unknown cause. So the zero of these shifts is unsure by about that much, and those from the blank were mostly more negative than the measured ones.", "threshold_shift_of_all_cells_V": {"mean": -0.642, "standard_error": 0.069, "cells": 128, "mean_from_the_stack_with_no_layer": -0.429}, "r2SCAN": {"vacuum_step_hafnia_less_silica_eV": -1.278, "slab_gap_eV": 4.393, "highest_filled_state_shares": {"O": 0.94, "Si": 0.0, "Hf": 0.05, "Ba": 0.0, "La": 0.01}, "lowest_empty_state_shares": {"O": 0.4, "Si": 0.0, "Hf": 0.59, "Ba": 0.0, "La": 0.0}, "threshold_shift_V": -0.454, "largest_force_left_eV_per_angstrom": 0.074, "dopants": {"Ba": {"effective_coordination_number": 5.68, "oxygen_bond_angstrom": 2.748, "share_of_its_oxygens_on_Si": 0.33, "share_of_its_oxygens_on_Hf": 0.83}, "La": {"effective_coordination_number": 4.59, "oxygen_bond_angstrom": 2.412, "share_of_its_oxygens_on_Si": 0.89, "share_of_its_oxygens_on_Hf": 0.22}}, "Si_O_Si_bridges": 42, "oxygens_on_one_Si": 12, "O_O_bonds": 0}, "structure_from_the_learned_potentials": {"cell_angstrom": [10.5, 10.5, 28.0], "elements": "O O O O Si O O Si Si Si O O Si O O O O Si Si O O O O O Si Si O Si O O O O O Si Si Si O Si Si Si Si O O O O O O Si O O O O O O O O O O Si Si Si O O Si O O Si O O O Si O O O O O Hf O O Hf O O O O Hf O O O O O O O Hf O Hf O Hf O O Hf O O Hf Hf Hf Hf O Hf Hf O O Hf O O Hf O O O O O O Hf Hf O Hf O O O O O Hf Hf Hf O O Hf O Hf O O Hf O O O Ba O O Ba O O La La O", "tags": "101101000001100010010001011001010111111110001101100101011110111010010001211112222122122111112211122211121112211212122121211121121212222212211222111111111", "positions_angstrom": [[2.181, 9.716, 9.943], [8.428, 9.501, 7.355], [1.396, 2.606, 9.402], [1.858, 6.291, 10.484], [6.46, 1.243, 5.878], [0.417, 2.15, 13.942], [7.334, 5.438, 5.595], [0.918, 10.482, 6.393], [5.293, 10.36, 8.123], [8.407, 6.592, 6.054], [3.147, 2.494, 5.961], [0.924, 6.195, 13.055], [7.279, 8.106, 11.294], [2.041, 4.934, 5.932], [6.105, 4.55, 7.845], [6.341, 0.931, 7.471], [7.701, 1.35, 10.371], [0.314, 2.493, 8.205], [7.405, 8.448, 8.05], [3.859, 9.304, 12.058], [0.814, 1.424, 7.115], [8.409, 8.034, 5.223], [5.873, 8.886, 7.662], [4.766, 5.272, 10.019], [0.693, 5.272, 6.799], [6.697, 0.364, 12.914], [5.513, 10.257, 13.889], [3.574, 0.929, 6.007], [9.287, 2.164, 8.598], [5.378, 2.778, 9.705], [3.861, 0.274, 7.482], [4.863, 10.241, 9.714], [2.281, 0.068, 5.494], [0.733, 9.431, 9.226], [3.68, 9.342, 10.428], [1.936, 5.657, 11.962], [3.61, 5.962, 12.175], [0.543, 6.438, 9.527], [9.269, 1.392, 10.027], [7.071, 4.453, 15.663], [4.107, 9.42, 13.673], [7.872, 6.982, 7.546], [10.147, 10.115, 5.444], [5.003, 0.852, 5.208], [7.12, 9.58, 12.011], [0.111, 8.01, 9.628], [0.218, 3.897, 7.464], [6.543, 2.419, 10.826], [2.12, 1.525, 11.668], [9.927, 5.966, 6.028], [1.153, 6.205, 8.027], [5.909, 7.142, 11.547], [7.592, 0.254, 5.218], [2.906, 10.384, 14.22], [3.555, 4.084, 7.972], [7.056, 3.793, 11.48], [3.944, 7.799, 9.99], [5.871, 1.55, 12.068], [1.183, 2.644, 10.999], [6.264, 4.364, 6.213], [4.522, 6.603, 10.886], [10.148, 0.036, 9.813], [9.932, 5.452, 10.109], [4.898, 4.13, 8.886], [10.056, 2.327, 11.157], [6.743, 2.852, 5.764], [3.355, 4.049, 6.346], [1.613, 4.026, 11.767], [0.94, 9.397, 7.597], [4.732, 4.597, 5.658], [8.635, 9.6, 5.746], [7.449, 8.412, 9.688], [4.534, 9.555, 20.976], [3.737, 2.857, 13.996], [1.088, 1.017, 18.114], [5.415, 6.495, 17.823], [9.797, 4.454, 17.261], [7.302, 0.808, 22.736], [2.005, 9.553, 20.77], [0.762, 2.555, 22.358], [7.302, 7.811, 22.748], [9.751, 3.953, 15.389], [7.302, 4.304, 22.742], [4.859, 4.309, 22.784], [7.444, 2.509, 18.494], [4.859, 7.803, 22.787], [4.538, 2.557, 20.971], [7.904, 7.787, 19.071], [8.514, 0.744, 19.213], [9.232, 2.287, 17.293], [3.268, 4.466, 19.148], [10.117, 0.274, 15.651], [6.007, 2.556, 22.365], [9.781, 9.554, 20.979], [4.472, 4.596, 17.421], [6.051, 4.076, 18.546], [9.274, 1.97, 15.036], [4.86, 0.808, 22.787], [7.253, 6.064, 20.787], [6.006, 9.555, 22.368], [0.225, 6.262, 17.422], [2.924, 7.749, 19.068], [2.254, 1.669, 13.606], [0.757, 6.056, 22.361], [2.285, 2.491, 18.635], [2.092, 9.648, 18.607], [3.475, 2.873, 17.081], [3.419, 7.805, 21.256], [6.002, 6.056, 22.368], [7.872, 5.447, 16.73], [0.917, 4.009, 18.389], [8.666, 7.807, 21.269], [6.129, 1.084, 18.414], [7.252, 9.557, 20.783], [7.147, 5.99, 18.655], [4.536, 6.057, 20.968], [10.114, 4.309, 22.789], [0.274, 9.057, 18.13], [2.056, 7.808, 22.734], [5.445, 4.814, 15.605], [9.782, 6.059, 20.975], [1.825, 5.975, 18.606], [6.929, 9.669, 18.619], [3.323, 0.763, 19.172], [3.422, 4.306, 21.253], [7.824, 1.103, 13.807], [8.568, 4.392, 19.047], [2.009, 2.558, 20.77], [3.007, 6.04, 16.944], [2.056, 4.302, 22.727], [4.169, 7.82, 16.709], [3.424, 0.806, 21.253], [8.67, 4.308, 21.268], [10.115, 0.807, 22.787], [9.785, 2.559, 20.975], [0.761, 9.553, 22.36], [5.334, 9.153, 17.528], [8.672, 0.807, 21.265], [2.055, 0.803, 22.724], [4.217, 8.134, 14.663], [9.753, 0.206, 17.612], [2.006, 6.062, 20.774], [10.113, 7.804, 22.792], [7.258, 2.561, 20.781], [4.979, 1.006, 16.187], [8.044, 9.784, 17.066], [7.097, 2.911, 16.235], [0.528, 8.083, 15.483], [7.432, 4.581, 14.093], [8.424, 7.256, 11.997], [5.276, 4.227, 13.159], [9.149, 5.16, 12.236], [2.66, 9.1, 16.765]]}, "structure_after_r2SCAN": {"cell_angstrom": [10.5, 10.5, 28.0], "elements": "O O O O Si O O Si Si Si O O Si O O O O Si Si O O O O O Si Si O Si O O O O O Si Si Si O Si Si Si Si O O O O O O Si O O O O O O O O O O Si Si Si O O Si O O Si O O O Si O O O O O Hf O O Hf O O O O Hf O O O O O O O Hf O Hf O Hf O O Hf O O Hf Hf Hf Hf O Hf Hf O O Hf O O Hf O O O O O O Hf Hf O Hf O O O O O Hf Hf Hf O O Hf O Hf O O Hf O O O Ba O O Ba O O La La O", "tags": "101101000001100010010001011001010111111110001101100101011110111010010001211112222122122111112211122211121112211212122121211121121212222212211222111111111", "positions_angstrom": [[2.15, 9.661, 9.916], [8.428, 9.501, 7.355], [1.382, 2.615, 9.404], [1.785, 6.358, 10.495], [6.46, 1.243, 5.878], [0.32, 2.145, 13.833], [7.334, 5.438, 5.595], [0.918, 10.482, 6.393], [5.293, 10.36, 8.123], [8.407, 6.592, 6.054], [3.147, 2.494, 5.961], [0.873, 6.186, 13.057], [7.244, 8.056, 11.269], [2.041, 4.934, 5.932], [6.105, 4.55, 7.845], [6.341, 0.931, 7.471], [7.674, 1.264, 10.302], [0.314, 2.493, 8.205], [7.405, 8.448, 8.05], [3.796, 9.164, 11.967], [0.814, 1.424, 7.115], [8.409, 8.034, 5.223], [5.873, 8.886, 7.662], [4.738, 5.196, 10.08], [0.693, 5.272, 6.799], [6.572, 0.312, 12.816], [5.374, 10.224, 13.779], [3.574, 0.929, 6.007], [9.287, 2.164, 8.598], [5.344, 2.727, 9.624], [3.861, 0.274, 7.482], [4.844, 10.204, 9.7], [2.281, 0.068, 5.494], [0.698, 9.411, 9.213], [3.653, 9.27, 10.345], [1.873, 5.677, 11.944], [3.545, 5.976, 12.142], [0.492, 6.442, 9.507], [9.25, 1.372, 10.006], [6.875, 4.39, 15.469], [4.004, 9.328, 13.568], [7.872, 6.982, 7.546], [10.147, 10.115, 5.444], [5.003, 0.852, 5.208], [7.062, 9.522, 11.978], [0.028, 8.003, 9.58], [0.218, 3.897, 7.464], [6.515, 2.338, 10.722], [2.051, 1.508, 11.643], [9.927, 5.966, 6.028], [1.153, 6.205, 8.027], [5.867, 7.12, 11.495], [7.592, 0.254, 5.218], [2.755, 10.245, 14.081], [3.555, 4.084, 7.972], [7.048, 3.703, 11.359], [3.933, 7.734, 9.876], [5.779, 1.485, 11.932], [1.136, 2.656, 10.994], [6.264, 4.364, 6.213], [4.477, 6.59, 10.858], [10.149, 0.033, 9.811], [9.907, 5.423, 10.071], [4.898, 4.13, 8.886], [10.006, 2.339, 11.132], [6.743, 2.852, 5.764], [3.355, 4.049, 6.346], [1.592, 4.044, 11.725], [0.94, 9.397, 7.597], [4.732, 4.597, 5.658], [8.635, 9.6, 5.746], [7.448, 8.396, 9.678], [4.335, 9.471, 20.748], [3.675, 2.689, 13.923], [0.922, 0.938, 17.826], [5.217, 6.398, 17.656], [9.611, 4.415, 17.028], [7.104, 0.724, 22.508], [1.806, 9.469, 20.542], [0.564, 2.471, 22.13], [7.104, 7.727, 22.52], [9.54, 3.954, 15.142], [7.104, 4.22, 22.514], [4.66, 4.225, 22.557], [7.276, 2.436, 18.266], [4.66, 7.719, 22.559], [4.339, 2.473, 20.743], [7.744, 7.7, 18.852], [8.37, 0.669, 18.981], [9.081, 2.216, 17.044], [3.075, 4.379, 18.928], [9.963, 0.193, 15.416], [5.809, 2.472, 22.137], [9.582, 9.47, 20.751], [4.282, 4.502, 17.212], [5.87, 3.992, 18.333], [9.139, 1.93, 14.864], [4.662, 0.724, 22.559], [7.055, 5.98, 20.559], [5.807, 9.471, 22.14], [0.043, 6.198, 17.194], [2.746, 7.668, 18.821], [2.139, 1.569, 13.575], [0.559, 5.972, 22.133], [2.08, 2.412, 18.409], [1.893, 9.583, 18.385], [3.271, 2.792, 16.859], [3.221, 7.721, 21.028], [5.803, 5.972, 22.14], [7.674, 5.391, 16.519], [0.726, 3.935, 18.145], [8.468, 7.723, 21.041], [5.979, 1.004, 18.233], [7.054, 9.473, 20.555], [6.956, 5.913, 18.442], [4.338, 5.973, 20.74], [9.916, 4.225, 22.561], [0.083, 8.982, 17.924], [1.857, 7.725, 22.506], [5.255, 4.74, 15.41], [9.584, 5.975, 20.747], [1.634, 5.889, 18.373], [6.777, 9.58, 18.399], [3.133, 0.693, 18.944], [3.224, 4.223, 21.025], [7.699, 1.082, 13.667], [8.39, 4.312, 18.823], [1.81, 2.474, 20.542], [2.82, 5.94, 16.729], [1.857, 4.218, 22.499], [3.98, 7.731, 16.58], [3.226, 0.722, 21.025], [8.472, 4.224, 21.04], [9.917, 0.723, 22.56], [9.586, 2.475, 20.747], [0.562, 9.469, 22.132], [5.158, 9.059, 17.381], [8.474, 0.723, 21.037], [1.857, 0.719, 22.496], [4.135, 8.049, 14.549], [9.578, 0.112, 17.366], [1.808, 5.978, 20.546], [9.915, 7.72, 22.564], [7.059, 2.477, 20.553], [4.762, 0.886, 16.081], [7.856, 9.712, 16.822], [6.919, 2.852, 16.046], [0.384, 8.03, 15.182], [7.234, 4.532, 13.904], [8.379, 7.2, 11.985], [5.115, 4.097, 12.973], [9.041, 5.055, 12.177], [2.492, 9.04, 16.559]]}, "run_times": ["melt and quench of 2 cells with the learned potential PET-MAD, 64 runs (153 atoms): 1,863 to 4,908 s each on 4 vCPUs (AMD EPYC, Intel Xeon).", "r²SCAN relaxation, 128 runs (153 atoms): 119 to 816 s each on 16 vCPUs (AMD EPYC, Intel Xeon).", "HSE06 single point, 4 runs (153 atoms): 329 to 444 s each on 16 vCPUs (AMD EPYC)."]}